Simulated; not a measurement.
{"formula": "Sc2CuSb", "space_group": "Amm2", "property": "plasma frequency and Fermi velocity", "method": {"name": "r²SCAN", "program": "The DFT code and BoltzTraP2 26.3.1", "known_error": "In our tests on 28 metals, its plasma frequencies missed the measured ones by 13% in the median and were mostly too high, most of all in the magnets Fe and FeSn, at 1.7 and 2.6 times the measured."}, "notes": ["BoltzTraP2 interpolated the bands from 440 irreducible k-points. The sums over the Fermi surface are at 300 K, without spin–orbit coupling. The plasma frequency is Drude's, unscreened. All electrons are taken to have one mean free path λ, which isn't calculated. Correlations that make electrons heavier are left out.", "These are the figures of the magnetic order that is given, and can change much with that order."], "caution": "The crystal's structure or ground state is in some doubt; see the notes after the results.", "structure": {"cell": {"a": 4, "b": 3.94, "c": 10.535}, "sites": [["Sc", "2a", 0, 0, 0], ["Sc", "2b", 0.5, 0, 0.2954], ["Cu", "2a", 0, 0, 0.7415], ["Sb", "2b", 0.5, 0, 0.5778]], "relaxed_in": "r²SCAN", "starting_structure": "a calculated one from the Alexandria database"}, "values": {"plasma_frequency_eV": 3.04, "rms_fermi_velocity_1e5_m_per_s": 3.3, "resistivity_times_mean_free_path_1e-16_ohm_m2": 18.5, "lowest_plasma_frequency_eV": 2.51, "highest_plasma_frequency_eV": 3.34, "resistivity_times_mean_free_path_along_best_axis_1e-16_ohm_m2": 15.6, "resistivity_times_mean_free_path_along_worst_axis_1e-16_ohm_m2": 26.6, "spin_polarisation_of_current_percent": 8}, "ground_state": {"method": "r²SCAN", "program": "dft", "energy_above_hull_meV_per_atom": 88, "magnetic_order": "ferromagnetic", "kind_of_order_is_decided_in_this_method": false}, "notes_on_the_results": {"notes": ["The plasma frequency is 3.34 eV along b, 3.19 along a and 2.51 along c, with a root mean square of 3.04.", "The resistivity times λ is 15.6 × 10⁻¹⁶ Ω m² along b, 16.6 along a and 26.6 along c, with a harmonic mean of 18.5.", "The mean plasma frequency is 2.23 eV for the majority spin and 2.06 eV for the minority spin, which add in squares. In these sums the two spins have 0.36 and 0.31 states per eV and atom, with root-mean-square velocities of 3.30 and 3.30 × 10⁵ m/s. With one relaxation time, the current's spin polarisation is 8%, in favour of the majority spin.", "The remaining notes are on the crystal's structure and ground state.", "The magnetic order is undecided, since the lowest states are too close to rank with confidence. DFT often gives a metal weak moments that the real one lacks, so this one's may not be real."]}, "run_times": {"this_property": ["r²SCAN single point with band energies, 3 runs (4 atoms, 3,024 k-points, spin-polarised): from 28 s (bands at 168 k-points) to 33 s (bands at 320 k-points) on 16 vCPUs (AMD EPYC), summing to 93 s.", "BoltzTraP2, band interpolation and Boltzmann transport, 2 runs (4 atoms, 6 bands): 3 s (168 irreducible k-points) and 4 s (440 irreducible k-points) on 4 vCPUs (Intel Xeon).", "Together these used 25 vCPU-minutes."]}}